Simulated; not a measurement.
{"formula": "SrVO2(SeO3)F", "space_group": "Pbca", "property": "point defect", "of": {"defect": "O on F's site"}, "method": {"name": "HSE06 supercell at one k-point, with the atoms held where r²SCAN left them after a search in PBEsol, and corrected for its size", "program": "VASP 6.6.1, with our DFT code for the band gap and the permittivities, and pydefect 0.10.1 for the correction"}, "notes": ["Charges from +1 to −1 were calculated, in a supercell of 144 atoms whose images lie 12.7 Å apart. There, at one mean-value k-point, away from Γ, VASP relaxed eleven defect structures with PBEsol, and then, with r²SCAN, the best at each charge that the defect held. A relaxation stops, often at its first step in the second functional, once it is predicted to gain under 4 meV more in the first or 8 meV in the second, and that gain is counted. One that runs out of steps may have up to 50 meV left. The size correction (after Kumagai and Oba) uses a static permittivity of 7.0 to 12.9 by axis.", "Only the nearest neighbours are listed, so longer bonds may be left out.", "In such a compound of V, HSE06's gap may be too wide as well as too narrow, and the levels' depths err with it.", "The remaining notes are on the crystal's structure and ground state.", "In our tests on thirteen oxides of pentavalent V, the gap in r²SCAN was from 13% narrower than the measured one to 30% wider, and more often wider."], "caution": "Some of these results are doubtful; see the notes after them.", "values": {"host_band_gap_eV": 4.49, "stable_charges": [1, -1], "transition_levels": [{"charges": "+1/-1", "above_valence_band_eV": 2.09, "below_conduction_band_eV": 2.39}]}, "structure": {"cell": {"a": 8.033, "b": 12.888, "c": 9.806}, "sites": [["Sr", "8c", 0.136, 0.1792, 0.2341], ["V", "8c", 0.0862, 0.5962, 0.9511], ["Se", "8c", 0.1707, 0.5915, 0.5542], ["O", "8c", 0.0484, 0.0158, 0.373], ["O", "8c", 0.1284, 0.6122, 0.391], ["O", "8c", 0.1363, 0.1545, 0.5692], ["O", "8c", 0.1859, 0.6684, 0.8428], ["O", "8c", 0.2288, 0.0387, 0.0575], ["F", "8c", 0.0982, 0.7011, 0.1061]], "relaxed_in": "r²SCAN", "starting_structure": "a measured one from the Crystallography Open Database"}, "ground_state": {"method": "r²SCAN", "program": "our DFT code", "energy_above_hull_meV_per_atom": 0, "magnetic_order": "none"}, "notes_on_the_results": {"notes": ["VASP then ran HSE06 on four of the defect's structures and on the perfect cell, with the atoms held. Those are the states that were stable in r²SCAN or might become so, and the hybrid hasn't tested any other charge. The valence-band top is the perfect cell's highest level, moved by r²SCAN's step from its k-point to the true top, and the gap of 4.5 eV is HSE06's by our DFT code.", "As the Fermi level rises through the gap, the defect's charge goes from +1 to −1. (+1/−1) lies 2.09 eV above the valence-band top and 2.39 eV below the conduction-band bottom. It takes more than one electron at once (negative U), and there the charge 0 lies 0.55 eV higher.", "Counting from the valence-band top, the study from r²SCAN's energies, in the same gap, has (+1/−1) at 1.90 eV.", "At a charge of −1, it has 1 Se at 1.80 Å, 1 V at 2.09 Å and 2 Sr at 2.59 to 2.66 Å, where F had 1 V at 2.04 Å and 2 Sr at 2.46 to 2.49 Å, and lies 0.3 Å off the site, and one Se atom has moved 0.7 Å towards the defect's site. At a charge of +1, it has 1 Se at 1.62 Å, where F had 1 V at 2.04 Å and 2 Sr at 2.46 to 2.49 Å (of which 2 Sr are now 2.74 to 3.55 Å away and 1 V is now 3.63 Å away), and lies 1.8 Å off the site.", "At a charge of −1, HSE06 leaves a force of 0.9 eV/Å, net of any in the perfect cell, on an atom, so that state might gain up to some tenths of an eV by relaxing."], "on_the_method": {"known_error": "This sort of defect wasn't checked systematically, but donors' levels deeper than 0.1 eV were 0.3 eV from measured ones on average, and anion vacancies' 0.5 eV."}}, "run_times": {"this_property": ["Our DFT code, r²SCAN single point (72 atoms, 12 k-points): 19 s on 16 vCPUs (AMD EPYC).", "Our DFT code, HSE06 single point with band energies (72 atoms, 4 k-points, bands at 1 k-point): 4.0 min on 32 vCPUs (AMD EPYC).", "Our DFT code, r²SCAN single point with band energies (72 atoms, 24 k-points, bands at 4 k-points): 27 s on 16 vCPUs (AMD EPYC).", "Our DFT code, r²SCAN DFPT Γ-point phonons, permittivity and Born charges with their ground state (72 atoms, 12 k-points, further k-points of its own for the field's response): 7.2 min on 16 vCPUs (AMD EPYC).", "pydefect, finite-size charge corrections, 21 runs: 2 to 5 s each on 4 vCPUs, summing to 57 s.", "Its runs, timed or not, include those on the perfect crystal, and the semilocal search for the defect's structures."]}}